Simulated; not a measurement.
{"formula": "ZrCo2Ge2", "space_group": "I4/mmm", "property": "relaxed structure and formation energy", "method": {"name": "r²SCAN", "program": "dft", "known_error": "On magnetic metals in our tests, it missed measured formation enthalpies by 0.08 eV per atom and volumes by 2% on average. Its competing phases and elements may have used any of our builds. Put on one zero, their energies agreed within 0.13 meV per atom in nine of ten, but about one magnetic run in fifty ended in another state."}, "notes": ["A learned potential took the relaxation's first steps, and DFT finished it. No distortion of lower symmetry was looked for, except any that an order of spins or orbitals brings, so the crystal may be unstable against one.", "The hull is built from a list of measured and predicted phases of these elements, in the same method. Most of those were relaxed by a learned potential and then loosely by DFT, which in a few left the potential's cell as it was.", "In our tests the cohesive energies of 22 transition metals missed by 0.4 eV per atom on average, and a compound carries its elements' errors in proportion.", "The states at the Fermi level are averaged over about 0.1 eV.", "The formation energy is relative to ω-Zr (lower in r²SCAN than its usual form), ferromagnetic fcc Co (lower in r²SCAN than its usual form) and diamond Ge.", "Our list of phases has no other structure of this formula, so none was compared.", "r²SCAN puts the magnetic metals Cr, Fe and Co too low in energy beside many of their compounds, so one that has been made can seem unstable, most of all where that element is among its competing phases. In our tests, the formation energies of CoSb, Co₂P, Zr₂Co, HfCo₂, FeGe, FeSi and Cr₃Si lay about 0.1 to 0.2 eV per atom above measured ones, but those of Pt's alloys with Cr or Fe (CrPt₃, FePt, FePt₃ and Fe₃Pt) lay about as far below.", "r²SCAN can give a metal moments that are too large, or that the real one lacks, and can choose the wrong order."], "caution": "Some of these results are doubtful; see the notes after them.", "structure": {"cell": {"a": 3.853, "c": 9.811}, "sites": [["Zr", "2a", 0, 0, 0], ["Co", "4d", 0, 0.5, 0.25], ["Ge", "4e", 0, 0, 0.3758]], "relaxed_in": "r²SCAN", "before_relaxation": {"source": "a calculated one from the Open Quantum Materials Database", "space_group": "I4/mmm", "cell": {"a": 3.828, "c": 10.051}, "sites": [["Zr", "2a", 0, 0, 0], ["Co", "4d", 0, 0.5, 0.25], ["Ge", "4e", 0, 0, 0.3781]]}}, "values": {"formation_energy_eV_per_atom": -0.418, "energy_above_hull_meV_per_atom": 47, "cohesive_energy_eV_per_atom": 5.0, "band_gap_eV": 0.0, "states_at_fermi_level_per_eV_per_atom": 0.48, "unenhanced_sommerfeld_coefficient_mJ_per_K2_per_mol_of_atoms": 1.14, "density_g_per_cm3": 8.08, "volume_Å3_per_atom": 14.57, "magnetic_order": "antiferromagnetic", "kind_of_order_is_decided_in_this_method": false, "net_moment_μB_per_formula_unit": 0.0, "dimensions_of_bonding": 3, "is_polar": false, "nearest_neighbours_Å": {"Co–Ge": 2.29, "Zr–Ge": 2.98}, "neighbours": {"Zr": "8 Ge at 2.98 Å and 8 Co at 3.12 Å", "Co": "4 Ge at 2.29 Å, 4 Co at 2.72 Å and 4 Zr at 3.12 Å [distorted cuboctahedron]", "Ge": "4 Co at 2.29 Å, 1 Ge at 2.44 Å and 4 Zr at 2.98 Å"}, "shortest_distances_of_other_pairs_Å": {"Zr–Zr": 3.85}, "lowest_mixture_of_other_formulas": [{"formula": "Zr4Co7Ge6", "space_group": "Im-3m", "share_of_atoms": 0.85, "formation_energy_eV_per_atom": -0.535, "structure_is_from": "the Materials Project"}, {"formula": "CoGe", "space_group": "Pnma", "share_of_atoms": 0.1, "formation_energy_eV_per_atom": -0.104, "structure_is_by_analogy": true}, {"formula": "Ge", "share_of_atoms": 0.05}], "energy_above_that_mixture_meV_per_atom": 47}, "notes_on_the_results": {"notes": ["The relaxed crystal is itself among the listed phases, one built by analogy with a form of ZrCo₂Si₂.", "The magnetic order is undecided, since the lowest states are too close to rank with confidence.", "In its magnetic order, a distortion strains the crystal by up to 1.2%, which is averaged out in the structure that is given."]}, "run_times": {"relaxation_and_ground_state": ["The learned potential PET-OMat, first guess at the structure, which DFT may not use (5 atoms): 9 s on 4 vCPUs (AMD EPYC).", "r²SCAN single point, 16 runs: from 9 s (5 atoms, 147 k-points, spin-polarised) to 31 s (10 atoms, 288 k-points, spin-polarised, light settings) on 4 vCPUs (AMD EPYC), summing to 4.8 min.", "r²SCAN single point, 9 runs (spin-polarised): from 13 s (10 atoms, 400 k-points, light settings) to 37 s (10 atoms, 800 k-points) on 16 vCPUs (AMD EPYC), summing to 2.9 min.", "r²SCAN relaxation, 4 runs (5 atoms): from 14 s (512 k-points, spin-polarised, 5 steps) to 20 s (512 k-points, spin-polarised, 6 steps) on 4 vCPUs (AMD EPYC), summing to 66 s.", "r²SCAN relaxation, 5 runs (10 atoms, spin-polarised): from 17 s (256 k-points, 2 steps) to 34 s (800 k-points, 6 steps) on 16 vCPUs (AMD EPYC), summing to 2.0 min.", "r²SCAN single point (5 atoms, 576 k-points, spin-polarised, light settings): 64 s on 4 vCPUs (AMD EPYC).", "r²SCAN single point with band energies (10 atoms, 600 k-points, bands at 274 k-points, spin-polarised): 36 s on 16 vCPUs (AMD EPYC).", "Together these used 1.9 vCPU-hours."]}}